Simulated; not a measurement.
{"formula": "Sr3Fe3SbSi2O14", "space_group": "P321", "property": "orbital make-up of the electronic states", "method": {"name": "r²SCAN+U (U = 2.5 eV on Fe), with Löwdin's projections of the states", "program": "our DFT code", "known_error": "In our tests on eleven compounds of Cr to Ni, VASP's U, which acts on other orbitals than our DFT code's, gave the d states 1 to 9 points more of the valence edge, in one made the lowest empty state another band's, and moved the d states' centre up by up to 0.4 eV and the anion's p down by up to 0.6 in the five where those were compared, while another choice of orbitals often changes a share by 10 to 60% of itself."}, "notes": ["Our DFT code projects the states on free atoms' orbitals, made orthogonal by Löwdin's method, and our own script averages over energy, so counts and shares are approximate.", "A shell's centre is the mean energy of the middle 80% of its filled states, over all its element's atoms, and its marks are the means around their 10% and 90% points. Its count includes its share of the bonds, so a formally empty shell has one too.", "What a shell has below the lowest energy that is counted, as in the 2s bands of N, O and F, is left out, so its count can be short.", "Energies are from the valence-band top, and states are counted down to −12 eV, or −17 for Sb 5s. A shell may have gaps between its marks, so its centre is a mean and needn't be a level. Weight in a distant band can pull a mark far out, and the centre too.", "The U lowers the filled states of the shell that it acts on and raises the empty ones, so these figures depend on its size.", "The shares of the highest filled and the lowest empty state are means over any states that are degenerate with them. Those within 0.3 eV can differ, since a flatter band nearby can outweigh that state.", "The rest of the states lies in shells that aren't named, such as most elements' outer s, or in no orbital, as between the atoms. Most metals' empty p shells aren't projected on, so their neighbours' counts and shares take in part of that weight.", "The empty d shell of Sr is projected on for the shares, and not for the counts.", "The d shell of Sr is wide enough to take in part of the neighbours' states, so its weight in the filled states can be too high.", "These states are calculated without spin–orbit coupling, which would split Sb 5p.", "The remaining notes are on the crystal's structure and ground state.", "In our tests on oxides, the gap in r²SCAN with a U missed measured ones by 0.5 eV on average, and was about as often too wide as too narrow.", "r²SCAN+U can choose the wrong magnetic order, or give one to a crystal that really has none."], "caution": "The crystal's structure or ground state is in some doubt; see the notes after the results.", "values": {"filled_shells": {"Fe 3d": {"electrons_per_atom": 5.7, "centre_eV": -5.14, "lower_mark_eV": -6.7, "upper_mark_eV": -1.4}, "Sb 5s": {"electrons_per_atom": 0.7, "centre_eV": -7.66, "lower_mark_eV": -8.2, "upper_mark_eV": -5.5}, "Sb 5p": {"electrons_per_atom": 1.0, "centre_eV": -4.34, "lower_mark_eV": -6.1, "upper_mark_eV": -2.5}, "Si 3p": {"electrons_per_atom": 0.9, "centre_eV": -3.8, "lower_mark_eV": -5.7, "upper_mark_eV": -1.8}, "O 2p": {"electrons_per_atom": 5.2, "centre_eV": -2.29, "lower_mark_eV": -5.3, "upper_mark_eV": -0.6}}, "shares_within_0.3_eV_of_the_valence_band_top_percent": {"O 2p": 81, "Fe 3d": 14, "Sr 4d": 1, "the rest": 3}, "shares_within_0.3_eV_of_the_conduction_band_bottom_percent": {"Fe 3d": 88, "O 2p": 9, "Sb 5s": 1, "Sr 4d": 1, "the rest": 1}, "shares_of_the_highest_filled_state_percent": {"O 2p": 82, "Fe 3d": 15, "the rest": 3}, "shares_of_the_lowest_empty_state_percent": {"Fe 3d": 87, "O 2p": 7, "Sb 5s": 4, "Sr 4d": 1, "the rest": 2}, "other_spins_edge_below_the_valence_band_top_eV": 0.19, "other_spins_edge_above_the_conduction_band_bottom_eV": 0.16, "top_and_bottom_have_opposite_spins": true}, "structure": {"cell": {"a": 8.329, "c": 5.166}, "sites": [["Sr", "3e", 0.4323, 0, 0], ["Fe", "3f", 0.7515, 0, 0.5], ["Sb", "1a", 0, 0, 0], ["Si", "2d", "1/3", "2/3", 0.4627], ["O", "2d", "1/3", "2/3", 0.7726], ["O", "6g", 0.0888, 0.2201, 0.7731], ["O", "6g", 0.1679, 0.6932, 0.3315]], "relaxed_in": "r²SCAN+U (U = 2.5 eV on Fe)", "starting_structure": "a calculated one from the Materials Cloud three-dimensional crystals database, as copied in the data set Massive Atomic Diversity"}, "ground_state": {"method": "r²SCAN+U", "program": "our DFT code", "energy_above_hull_meV_per_atom": 0, "magnetic_order": "ferrimagnetic", "kind_of_order_is_decided_in_this_method": false}, "notes_on_the_results": {"notes": ["The remaining notes are on the crystal's structure and ground state.", "The magnetic order is undecided, since most of the net moment is that of Fe spins, alone or in chains or layers, on which the other spins' couplings largely cancel, and no order was obtained that differs only in that these alternate.", "A non-collinear magnetic order, of which none was calculated, is likely to be lower."]}, "run_times": {"this_property": ["Our DFT code, r²SCAN+U single point with density of states, 2 runs (23 atoms, 80 k-points, 704-point k-mesh for the density of states, spin-polarised): 2.8 to 3.0 min each on 16 vCPUs (AMD EPYC).", "Of these, the runs added for the analysis of the shells used 48 vCPU-minutes.", "Of these, the runs added for the analysis of the band edges used 45 vCPU-minutes."]}}